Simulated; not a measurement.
{"formula": "WCo10B3", "space_group": "Fm-3m", "property": "relaxed structure and formation energy", "method": {"name": "r²SCAN", "program": "dft", "known_error": "On magnetic metals in our tests, it missed measured formation enthalpies by 0.08 eV per atom and volumes by 2% on average. Its competing phases and elements may have used any of our builds. Put on one zero, their energies agreed within 0.13 meV per atom in nine of ten, but about one magnetic run in fifty ended in another state."}, "notes": ["A learned potential took the relaxation's first steps, and DFT finished it. No distortion of lower symmetry was looked for, except any that an order of spins or orbitals brings, so the crystal may be unstable against one.", "The values with spin–orbit coupling rest on a further run, with no atom moved and the spins started along c. All the others leave it out.", "The hull is built from a list of measured and predicted phases of these elements, in the same method. Most of those were relaxed by a learned potential and then loosely by DFT, which in a few left the potential's cell as it was.", "In our tests the cohesive energies of 22 transition metals missed by 0.4 eV per atom on average, and a compound carries its elements' errors in proportion.", "The states at the Fermi level are averaged over about 0.1 eV.", "A label such as Co1 counts that element's sites, in the structure's order.", "The formation energy is relative to bcc W, ferromagnetic fcc Co (lower in r²SCAN than its usual form) and α-rhombohedral B.", "Our list of phases has no other structure of this formula, so none was compared.", "r²SCAN puts the magnetic metals Cr, Fe and Co too low in energy beside many of their compounds, so one that has been made can seem unstable, most of all where that element is among its competing phases. In our tests, the formation energies of CoSb, Co₂P, Zr₂Co, HfCo₂, FeGe, FeSi and Cr₃Si lay about 0.1 to 0.2 eV per atom above measured ones, but those of Pt's alloys with Cr or Fe (CrPt₃, FePt, FePt₃ and Fe₃Pt) lay about as far below.", "r²SCAN can give a metal moments that are too large, or that the real one lacks, and can choose the wrong order."], "values": {"formation_energy_eV_per_atom": -0.105, "energy_above_hull_meV_per_atom": 57, "cohesive_energy_eV_per_atom": 5.38, "band_gap_eV": 0.0, "states_at_fermi_level_per_eV_per_atom": 0.53, "unenhanced_sommerfeld_coefficient_mJ_per_K2_per_mol_of_atoms": 1.25, "density_g_per_cm3": 9.62, "volume_Å3_per_atom": 9.93, "magnetic_order": "ferromagnetic", "kind_of_order_is_decided_in_this_method": true, "net_moment_μB_per_formula_unit": 10.85, "formation_energy_with_spin_orbit_eV_per_atom": -0.102, "band_gap_with_spin_orbit_eV": 0.0, "states_at_fermi_level_with_spin_orbit_per_eV_per_atom": 0.53, "dimensions_of_bonding": 3, "is_polar": false, "nearest_neighbours_Å": {"Co–B": 2.06, "W–Co": 2.37}, "neighbours": {"W": "16 Co (4 at 2.37 and 12 at 2.84 Å)", "Co1": "3 B at 2.06 Å, 1 W at 2.37 Å and 9 Co (3 at 2.44 and 6 at 2.57 Å)", "Co2": "2 B at 2.07 Å (152° apart), 9 Co (1 at 2.33, 4 at 2.50 and 4 at 2.57 Å) and 2 W at 2.84 Å", "B": "8 Co (4 at 2.06 and 4 at 2.07 Å) [BCo₈ square antiprism]"}, "lowest_mixture_of_other_formulas": [{"formula": "Co", "share_of_atoms": 0.5}, {"formula": "CoB", "space_group": "Pnma", "share_of_atoms": 0.286, "formation_energy_eV_per_atom": -0.287, "structure_is_from": "the Materials Project"}, {"formula": "WCoB", "space_group": "Pnma", "share_of_atoms": 0.214, "formation_energy_eV_per_atom": -0.37, "structure_is_from": "the Materials Project"}], "energy_above_that_mixture_meV_per_atom": 57}, "structure": {"cell": {"a": 10.36}, "sites": [["W", "8c", 0.25, 0.25, 0.25], ["Co", "32f", 0.3823, 0.3823, 0.3823], ["Co", "48h", 0, 0.1707, 0.1707], ["B", "24e", 0.2741, 0, 0]], "relaxed_in": "r²SCAN", "before_relaxation": {"source": "a calculated one from the Alexandria database", "space_group": "Fm-3m", "cell": {"a": 10.416}, "sites": [["W", "8c", 0.25, 0.25, 0.25], ["Co", "32f", 0.3821, 0.3821, 0.3821], ["Co", "48h", 0, 0.1691, 0.1691], ["B", "24e", 0.2736, 0, 0]]}}, "run_times": {"relaxation_and_ground_state": ["The learned potential PET-OMat, first guess at the structure, which DFT may not use (28 atoms): 8 s on 4 vCPUs (Intel Xeon).", "r²SCAN single point, 2 runs (28 atoms): 10 s (6×6×6 k-mesh, light settings) and 18 s (4×4×4 k-mesh, spin-polarised) on 4 vCPUs (AMD EPYC).", "r²SCAN single point, 12 runs (spin-polarised): from 7 s (28 atoms, 6×6×6 k-mesh, light settings) to 92 s (56 atoms, 150 k-points) on 16 vCPUs, summing to 8.7 min.", "r²SCAN relaxation, 3 runs (spin-polarised): from 15 s (28 atoms, 5×5×5 k-mesh, 5 steps) to 1.9 min (56 atoms, 72 k-points, 6 steps) on 16 vCPUs (Intel Xeon), summing to 3.9 min.", "r²SCAN single point (28 atoms, 6×6×6 k-mesh, spin-polarised, light settings): 5.7 min on 16 vCPUs (AMD EPYC).", "r²SCAN relaxation, with its SCF unconverged (28 atoms, 5×5×5 k-mesh, spin-polarised, 9 steps): 53 min on 16 vCPUs (Intel Xeon).", "r²SCAN relaxation (28 atoms, 5×5×5 k-mesh, spin-polarised, 6 steps): 24 min on 32 vCPUs (AMD EPYC).", "r²SCAN single point with band energies (28 atoms, 7×7×7 k-mesh, bands at 47 k-points, spin-polarised): 36 s on 16 vCPUs (Intel Xeon).", "r²SCAN single point with density of states (28 atoms, 4×4×4 k-mesh, 8×8×8 k-mesh for the density of states, spin-polarised): 15 s on 16 vCPUs (Intel Xeon).", "r²SCAN+SOC single point with density of states (28 atoms, 4×4×4 k-mesh, 8×8×8 k-mesh for the density of states): 2.0 min on 16 vCPUs (Intel Xeon).", "Together these used 33 vCPU-hours."]}}